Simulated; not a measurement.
{"formula": "BaLaAuTe3", "space_group": "Pnma", "property": "relaxed structure and formation energy", "method": {"name": "r²SCAN+rVV10", "program": "dft"}, "notes": ["A learned potential took the relaxation's first steps, and DFT finished it. No distortion of lower symmetry was looked for, except any that an order of spins or orbitals brings, so the crystal may be unstable against one.", "The values with spin–orbit coupling rest on a further run, with no atom moved. All the others leave it out.", "The hull is built from a list of measured and predicted phases of these elements, in the same method. Most of those were relaxed by a learned potential and then loosely by DFT, which in a few left the potential's cell as it was.", "In our tests the cohesive energies of 22 transition metals missed by 0.4 eV per atom on average, and a compound carries its elements' errors in proportion.", "A label such as Te1 counts that element's sites, in the structure's order.", "The formation energy is relative to bcc Ba, double hcp La, fcc Au and trigonal Te.", "Without spin–orbit coupling, a narrow gap in r²SCAN+rVV10 of a compound of Sb, Te, Hg or Tl can be too wide as well as too narrow.", "With spin–orbit coupling a gap in r²SCAN+rVV10 is usually too narrow, so it needn't be nearer the real one than the gap without."], "caution": "Some of these results are doubtful; see the notes after them.", "values": {"formation_energy_eV_per_atom": -1.522, "energy_above_hull_meV_per_atom": 6, "cohesive_energy_eV_per_atom": 4.49, "band_gap_eV": 1.14, "gap_is_direct": true, "least_direct_gap_eV": 1.14, "density_g_per_cm3": 7.22, "volume_Å3_per_atom": 32.81, "magnetic_order": "none", "formation_energy_with_spin_orbit_eV_per_atom": -1.515, "band_gap_with_spin_orbit_eV": 1.02, "least_direct_gap_with_spin_orbit_eV": 1.02, "dimensions_of_bonding": 3, "is_polar": false, "nearest_neighbours_Å": {"Au–Te": 2.69, "La–Te": 3.25, "Ba–Te": 3.5}, "neighbours": {"Ba": "8 Te at 3.50 to 3.88 Å and 3 Au (1 at 3.62 and 2 at 3.83 Å)", "La": "7 Te at 3.25 to 3.62 Å and 2 Au at 3.46 Å", "Au": "4 Te (2 at 2.69, 1 at 2.72 and 1 at 3.57 Å) and 2 La at 3.46 Å [AuTe₃ trigonal plane]", "Te1": "3 La (2 at 3.25 and 1 at 3.26 Å), 2 Ba at 3.50 Å and 1 Au at 3.57 Å", "Te2": "2 Au at 2.69 Å (120° apart), 2 La at 3.44 and 3.62 Å and 3 Ba (2 at 3.58 and 1 at 3.88 Å)", "Te3": "1 Au at 2.72 Å, 2 La at 3.29 Å and 3 Ba (2 at 3.55 and 1 at 3.64 Å)"}, "lowest_mixture_of_other_formulas": [{"formula": "LaTe2", "space_group": "P4bm", "share_of_atoms": 0.5, "formation_energy_eV_per_atom": -1.642, "structure_is_from": "the Materials Project"}, {"formula": "BaTe", "space_group": "Fm-3m", "share_of_atoms": 0.333, "formation_energy_eV_per_atom": -2.114, "structure_is_from": "the Materials Project"}, {"formula": "Au", "share_of_atoms": 0.167}], "energy_above_that_mixture_meV_per_atom": 4}, "structure": {"cell": {"a": 13.246, "b": 4.656, "c": 12.771}, "sites": [["Ba", "4c", 0.196, 0.25, 0.0214], ["La", "4c", 0.0177, 0.25, 0.3234], ["Au", "4c", 0.2995, 0.25, 0.7591], ["Te", "4c", 0.1105, 0.25, 0.5596], ["Te", "4c", 0.291, 0.25, 0.3087], ["Te", "4c", 0.4703, 0.25, 0.6412]], "relaxed_in": "r²SCAN+rVV10", "before_relaxation": {"source": "a calculated one from the Open Quantum Materials Database", "space_group": "Pnma", "cell": {"a": 13.218, "b": 4.692, "c": 12.904}, "sites": [["Ba", "4c", 0.198, 0.25, 0.0236], ["La", "4c", 0.0221, 0.25, 0.3243], ["Au", "4c", 0.2935, 0.25, 0.7576], ["Te", "4c", 0.1078, 0.25, 0.5613], ["Te", "4c", 0.2969, 0.25, 0.3114], ["Te", "4c", 0.4688, 0.25, 0.6443]]}}, "notes_on_the_results": {"notes": ["Through its 8 Te, Ba shares faces with 2 Ba, 2 La and 2 Au, edges with 2 Ba, 4 La and 1 Au, and corners with 4 Ba, 4 La and 3 Au. Through its 7 Te, La shares faces with 2 Ba, edges with 4 Ba, 4 La and 4 Au, and corners with 4 Ba, 2 La and 1 Au. Through its 4 Te, Au shares faces with 2 Ba, edges with 1 Ba and 4 La, and corners with 3 Ba, 1 La and 2 Au (Au–Te–Au 120°).", "The crystal lies 6 meV per atom above another structure of this formula, one from OQMD in space group Pnma too but with its atoms arranged differently. That structure has a formation energy of −1.527 eV per atom and 33.6 Å³ per atom, and is listed with 24 atoms in its primitive cell. On its own mesh of k-points, that structure's gap is 1.1 eV in r²SCAN+rVV10.", "No moments survive from a start with parallel spins.", "The band gap is direct, at Γ.", "Its band edges weren't searched for again with spin–orbit coupling, so its gap with that may be too wide."], "on_the_method": {"known_error": "On compounds with a large volume per atom in our tests, it missed measured formation enthalpies by 0.06 eV per atom and volumes by 1.7% on average. Its competing phases and elements may have used any of our builds. Put on one zero, their energies agreed within 0.13 meV per atom in nine of ten, but about one magnetic run in fifty ended in another state."}}, "run_times": {"relaxation_and_ground_state": ["The learned potential PET-MAD, first guess at the structure, which DFT may not use (24 atoms): 15 s on 4 vCPUs (Intel Xeon).", "r²SCAN+rVV10 single point, 2 runs (24 atoms): 16 s (12 k-points, spin-polarised) and 16 s (48 k-points) on 16 vCPUs (Intel Xeon).", "r²SCAN+rVV10 single point (24 atoms, 12 k-points): 14 s on 4 vCPUs (AMD EPYC).", "r²SCAN+rVV10 relaxation (24 atoms, 12 k-points, 7 steps): 26 s on 16 vCPUs (Intel Xeon).", "r²SCAN+rVV10 single point with band energies, 4 runs (24 atoms, 12 k-points): from 6 s (bands at 7 k-points) to 37 s (bands at 45 k-points) on 16 vCPUs, summing to 90 s.", "r²SCAN+rVV10+SOC single point with band energies (24 atoms, 12 k-points, bands at 12 k-points): 44 s on 16 vCPUs (Intel Xeon).", "Together these used 53 vCPU-minutes."]}}